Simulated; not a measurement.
{"formula": "Y2FeAlO6", "space_group": "P2_1/c", "property": "lattice thermal conductivity", "of": {"temperature_K": 300}, "method": {"name": "the phonons' Boltzmann equation with three-phonon, four-phonon and isotope scattering but none by spins, and wave-like tunnelling between branches, on forces from r²SCAN+U", "program": "The DFT code, phono3py 4.13 and FourPhonon 1.3, with our own scripts for the force constants", "known_error": "In our test of r²SCAN near 300 K on 44 crystals that are bonded in three dimensions, it lay typically 13% above single crystals' measured values and 50% above polycrystals', and one in ten was off by a factor of 2. None of those was a metal or a magnet, or held hydrogen."}, "notes": ["The crystal is taken as perfectly ordered, and any mixing of its elements on one kind of site, as in a solid solution, would usually lower the conductivity, and greatly if their masses differ widely.", "The conductivity is a mean over directions, for the perfect lattice as it is at 0 K, whether or not that survives to this temperature.", "The force constants were fitted to the forces in 36 randomly displaced supercells, with Born charges found by perturbation theory with PBEsol+U, on the crystal as relaxed in that, with a U of 3.5 eV on Fe.", "The strongest bonds set the cubic forces' share, which says little of a loosely held atom.", "The carriers' medians are weighted by the heat that each mode carries, and that of the free path needn't be the product of the other two. These medians follow whichever modes still carry the heat, so more scattering can raise them.", "Branches are counted from the lowest at each wavevector.", "The phonons' mesh has 315 wavevectors, and a listed mode's share of the heat is that of all its equivalent wavevectors together. The modes nearest Γ also stand for the longer waves that the mesh misses, so their shares, and those of the lowest frequencies, depend on the mesh.", "Tunnelling between branches is in the conductivity, and is left out of the shares of the heat and of the medians.", "The heat capacity and the diffusivity too are the vibrations' alone.", "Wavevectors q are in the reciprocal axes of the conventional cell.", "The remaining notes are on the crystal's structure and ground state.", "In our tests on oxides, the gap in r²SCAN with a U missed measured ones by 0.5 eV on average, and was about as often too wide as too narrow.", "r²SCAN+U can choose the wrong magnetic order, or give one to a crystal that really has none."], "values": {"conductivity_W_per_m_K": 7.5, "conductivity_by_axis_W_per_m_K": {"a": 7.6, "b": 6.9, "c": 7.9}, "principal_conductivities_W_per_m_K": [6.9, 7.6, 8.0], "isotopically_pure_conductivity_W_per_m_K": 7.5, "conductivity_in_100_nm_grains_W_per_m_K": 4.7, "conductivity_by_axis_within_one_100_nm_grain_W_per_m_K": {"a": 4.6, "b": 4.3, "c": 5.0}, "frequency_below_which_heat_is_carried_in_100_nm_grains_cm-1": {"50%": 93, "90%": 287}, "percent_of_heat_by_the_lowest_three_branches_in_100_nm_grains": 67, "lattice_thermal_diffusivity_mm2_per_s": 2.6, "isochoric_heat_capacity_MJ_per_m3_K": 2.92, "heat_carriers": {"median_free_path_nm": 64, "median_speed_km_per_s": 4.0, "median_lifetime_ps": 13, "percent_of_heat_capacity_that_carries_half_the_heat": 0.43}, "frequency_below_which_heat_is_carried_cm-1": {"50%": 72, "90%": 214}, "percent_of_heat_by_frequency_cm-1": {"0 to 50": 18, "50 to 100": 55, "100 to 150": 12, "150 to 200": 5, "200 to 250": 4, "250 to 300": 2, "300 to 350": 1, "over 350": 4}, "percent_of_heat_by_branch": {"1": 23, "2": 27, "3": 29, "4": 3, "5": 1, "6": 1, "7 to 60": 16}, "modes_that_carry_the_most_heat": [{"branch": 3, "at": "q = (1/9, 0, −1/5)", "equivalent_wavevectors": 2, "frequency_cm-1": 63, "speed_km_per_s": 7.5, "lifetime_ps": 31, "percent_of_heat": 5.0}, {"branch": 3, "at": "q = (1/9, 0, 0)", "equivalent_wavevectors": 2, "frequency_cm-1": 68, "speed_km_per_s": 7.5, "lifetime_ps": 28, "percent_of_heat": 4.8}, {"branch": 3, "at": "q = (0, 1/7, 0)", "equivalent_wavevectors": 2, "frequency_cm-1": 65, "speed_km_per_s": 6.9, "lifetime_ps": 23, "percent_of_heat": 3.8}, {"branch": 2, "at": "q = (0, 1/7, 0)", "equivalent_wavevectors": 2, "frequency_cm-1": 44, "speed_km_per_s": 4.9, "lifetime_ps": 36, "percent_of_heat": 3.0}, {"branch": 3, "at": "q = (0, 1/7, 1/5)", "equivalent_wavevectors": 4, "frequency_cm-1": 98, "speed_km_per_s": 7.1, "lifetime_ps": 11, "percent_of_heat": 3.0}, {"branch": 3, "at": "q = (1/9, 1/7, −1/5)", "equivalent_wavevectors": 4, "frequency_cm-1": 91, "speed_km_per_s": 7.1, "lifetime_ps": 10, "percent_of_heat": 2.7}, {"branch": 3, "at": "q = (1/9, 1/7, 0)", "equivalent_wavevectors": 4, "frequency_cm-1": 93, "speed_km_per_s": 7.0, "lifetime_ps": 10, "percent_of_heat": 2.7}, {"branch": 3, "at": "q = (0, 0, 1/5)", "equivalent_wavevectors": 2, "frequency_cm-1": 67, "speed_km_per_s": 7.1, "lifetime_ps": 17, "percent_of_heat": 2.6}], "heat_capacity_weighted_anharmonic_linewidth_percent_of_frequency": 1.9, "cubic_forces_at_classical_thermal_displacements_percent_of_harmonic": 12, "four_phonon_percent_of_heat_carrying_phonons_scattering": 5, "tunnelling_percent_of_conductivity": 7}, "structure": {"cell": {"a": 5.236, "b": 5.484, "c": 9.151, "beta": 124.89}, "sites": [["Y", "4e", 0.2339, 0.0634, 0.7498], ["Fe", "2a", 0, 0, 0], ["Al", "2d", 0.5, 0, 0.5], ["O", "4e", 0.1544, 0.1923, 0.4491], ["O", "4e", 0.2566, 0.7065, 0.4466], ["O", "4e", 0.3578, 0.0323, 0.2576]], "relaxed_in": "r²SCAN+U (U = 2.5 eV on Fe)", "starting_structure": "a guess, made by putting other elements into another crystal's structure, and relaxing or resizing it with learned potentials"}, "ground_state": {"method": "r²SCAN+U", "program": "dft", "energy_above_hull_meV_per_atom": 16, "magnetic_order": "antiferromagnetic"}, "notes_on_the_results": {"notes": ["The direction of the lowest principal value lies along b.", "The forces are those of the antiferromagnetic state that was calculated, at 0 K. Its spins then have less symmetry than the crystal, so the fit averages the force constants over their domains, and misses the harmonic forces by 0.2%. Heat that the spins carry is left out, and so is their scattering of phonons. That scattering would lower the lattice's part, above all where the spins are disordered. In our test at 300 K, MnF₂, MnO and MnTe, and NiO and Fe₂O₃ with a U, came out at 0.7 to 1.4 times their measured conductivities, but Cr₂O₃ at 3.4 times.", "The conductivity would be 5% higher without four-phonon scattering, and unchanged in the relaxation-time approximation.", "Our own correction for the longest sound waves, which phono3py's mesh samples poorly, gives 19% of the conductivity.", "The grains' walls are taken to scatter every phonon. The conductivity in grains includes 0.51 W/(m K) of tunnelling, which was calculated again with the walls' scattering added to the modes' widths. The values by axis within one grain include tunnelling.", "Tunnelling isn't calculated again for the mean values without four-phonon scattering and with one isotope of each element, but is held at 0.51 W/(m K).", "By the fitted force constants, the lowest optical mode at Γ is 119 cm⁻¹, with 78% of its kinetic energy on Y and 13% on O; and the lowest mode of the waves that double the cell, at q = (0, 0, 1/2), is 92 cm⁻¹, moving the atoms mostly along a, with 58% of its kinetic energy on Y, 22% on O and 15% on Fe. A mode can be low because its atoms are heavy, so these shares needn't show which atom is held most loosely.", "A separate calculation of its harmonic spectrum, by frozen waves, found no imaginary mode at its own wavevectors."]}, "run_times": {"this_property": ["Drawing of randomly displaced supercells: 2 s on 4 vCPUs (AMD EPYC).", "r²SCAN+U single point, 40 runs (spin-polarised): from 27 s (120 atoms, 4 k-points) to 84 s (200 atoms, 4 k-points) on 16 vCPUs (AMD EPYC), summing to 30 min.", "PBEsol+U single point, 2 runs (40 atoms, spin-polarised): 12 s (24 k-points) and 30 s (96 k-points) on 16 vCPUs (AMD EPYC).", "PBEsol+U relaxation (40 atoms, 24 k-points, spin-polarised, 5 steps): 18 s on 16 vCPUs (AMD EPYC).", "PBEsol+U single point with band energies, 2 runs (40 atoms, 96 k-points, spin-polarised): 28 s (bands at 7 k-points) and 57 s (bands at 68 k-points) on 16 vCPUs (AMD EPYC).", "PBEsol+U DFPT permittivity and Born charges with their ground state (40 atoms, 36 k-points, further k-points of its own for the field's response, spin-polarised): 1.9 min on 16 vCPUs (AMD EPYC).", "phono3py and FourPhonon, phonon Boltzmann transport with three-phonon scattering and randomly sampled four-phonon processes, after a fit of force constants to given forces (20 atoms, 315 three-phonon q-points): 5.1 min on 16 vCPUs (Intel Xeon).", "Together these used 11 vCPU-hours."]}}